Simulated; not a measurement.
{"reaction": "SbEt3 → SbHEt2 + C2H4", "what": "β-Hydride elimination from Et in triethylantimony, in the gas", "ligands": {"Et": "ethyl"}, "about": "Each species is calculated as one uncharged molecule in vacuum, in its lowest form found, whatever its form in a real solid, liquid or vapour. Molecules are chosen to fill series, and some have never been made.", "series": ["β-Hydride elimination from Et in MEt3, in the gas", "β-Hydride elimination from X in SbX3, in the gas"], "method": {"program": "The DFT code, in Gaussian basis sets, with all electrons and scalar relativity (X2C).", "structures": "Shapes, conformers and spins were searched with the learned potential OrbMol-v2. The lowest few of each spin were then relaxed in PBE0-D3(BJ), which also gave the harmonic vibrations. That used x2c-TZVPPall on C and H, and the energies' basis on other atoms.", "energies": "Single points on those structures, each with a search for lower electronic states, in x2c-TZVPPall (quadruple zeta from K on) with added diffuse functions, and with no counterpoise correction. Open shells are unrestricted, and so is a singlet where that lowers it. Each species has the spin that is lowest in ωB97M-V, which is the main method. ωB97M(2) is a double hybrid.", "CCSD(T)": "On restricted Hartree–Fock orbitals, in x2c-TZVPPall, plus MP2's change on going to x2c-QZVPPall with added diffuse functions. Hf to Hg instead have cc-pwCVTZ-PP and cc-pwCVQZ-PP, with core potentials. The valence is correlated, with any shells just under it, and the rest is frozen. It isn't extrapolated to a complete basis.", "thermal_terms": "An ideal gas at 1 bar, of rigid rotors with PBE0-D3(BJ)'s unscaled harmonic vibrations. The entropy of modes under about 100 cm⁻¹ is damped by Grimme's formula. Only one conformer counts, so entropies and free energies of floppy molecules are rough. All the methods share these terms, and the spin–orbit shift.", "charges_and_bond_orders": "Intrinsic charges and spin populations come from the DFT code's own form of intrinsic atomic orbitals, and bond orders are Wiberg–Mayer indices in similar orbitals.", "spin_orbit_coupling": "Its shift is that of self-consistent two-component PBE0, in a triple-zeta basis with spin–orbit core potentials on heavy atoms. A light degenerate radical has its first-order lowering instead, and a free F, Cl or Br atom has its hydride's shift plus that lowering (an atom's from the DFT code's built-in PBE atom)."}, "check_against_measurements": "This kind of step is unchecked, as the check had no such case. On 16 measured enthalpies of reductive elimination (of H2, CH4, SiH4 or a halogen, mostly from groups 13 and 14), ωB97M-V is off by a mean of 11 kJ/mol (3.7%), and passes the marks that were set beforehand.", "check_of_the_search": "Of 139 random reactions that were searched again, with 2.5 times the effort and other random starts, 0 of 263 species and 2 of 32 saddles came out over 4 kJ/mol lower. The largest fall in a barrier was 41 kJ/mol (13%). The reaction enthalpies moved by a mean of 0.1 kJ/mol (0.04%). That leaves out 1 whose repeat hadn't ended.", "products_less_reactants": {"enthalpy_at_298_K_kJ_per_mol": {"ωB97M-V": 107.9, "PBE0-D3(BJ)": 120.9, "r²SCAN-D4": 112.3, "ωB97M(2)": 110.9, "CCSD(T)": 107.2}, "agreement": "The 5 values agree on its sign. They span 14 kJ/mol, or 13% of ωB97M-V's.", "its_parts_kJ_per_mol": {"ωB97M-V electronic energy": 124.7, "spin–orbit shift": 0.0, "PBE0-D3(BJ) zero-point energy": -18.6, "heating to 298 K": 1.8}, "PBE0-D3(BJ)_entropy_at_298_K_J_per_mol_K": 163, "ωB97M-V_Gibbs_energy_at_1_bar_kJ_per_mol": {"298 K": 59, "500 K": 25, "700 K": -9}, "D3(BJ)_dispersion's_part_of_PBE0's_value_kJ_per_mol": 13.3}, "barrier": {"path": "One step, in the reactant's spin, in which a hydrogen moves from the ligand's β carbon to the centre, through a four-membered ring. No other mechanism was searched, and one may be faster.", "no_result": "In 48 tries the learned potential OrbMol-v2 found no saddle point that joins these reactants and products. That doesn't show that there is none."}, "species": [{"species": "SbEt3", "name": "triethylantimony", "formula": "C6H15Sb", "spin": "singlet", "starts_relaxed": {"by the learned potential": 32, "by DFT, until clearly higher": 3}, "in_PBE0-D3(BJ)": {"bonds_to_the_centre": [{"ligand": "Et", "count": 3, "distances_Å": {"Sb–C": 2.174}, "bond_order": 0.93, "relaxed_force_constant_N_per_m": 194, "ligand's_intrinsic_charge_e": -0.22}], "angles_degrees": {"C–Sb–C": [95, 96]}, "centre's_charge_e": {"intrinsic": 0.68, "Bader": 1.02}, "dipole_moment_D": 0.92, "highest_filled_level_eV": -6.19, "orbital_gap_eV": 6.01, "zero_point_energy_kJ_per_mol": 513.4, "entropy_at_298_K_J_per_mol_K": 438, "strongest_harmonic_infrared_bands_[cm⁻¹,km/mol]": [[702, 26], [3035, 128], [3060, 37], [3099, 88], [3122, 88]], "atoms_Å": "Sb 0.000 0.000 0.000; C -0.941 1.373 2.676; C 0.142 0.469 2.118; H -1.935 0.936 2.557; H -0.952 2.346 2.181; H -0.795 1.555 3.744; H 0.158 -0.493 2.634; H 1.133 0.907 2.258; C -2.392 -1.748 0.888; C -2.103 -0.525 0.034; H -2.120 -1.581 1.933; H -3.453 -2.011 0.868; H -1.833 -2.621 0.543; H -2.399 -0.694 -1.004; H -2.655 0.348 0.389; C 0.866 2.944 -0.377; C -0.323 2.042 -0.656; H 1.773 2.577 -0.862; H 0.692 3.962 -0.737; H 1.075 3.011 0.694; H -1.226 2.408 -0.162; H -0.538 1.997 -1.726"}}, {"species": "SbHEt2", "name": "diethylhydridoantimony", "formula": "C4H11Sb", "spin": "singlet", "starts_relaxed": {"by the learned potential": 32, "by DFT, until clearly higher": 3}, "in_PBE0-D3(BJ)": {"bonds_to_the_centre": [{"ligand": "H", "count": 1, "distances_Å": {"Sb–H": 1.717}, "bond_order": 0.96, "relaxed_force_constant_N_per_m": 218, "ligand's_intrinsic_charge_e": -0.12}, {"ligand": "Et", "count": 2, "distances_Å": {"Sb–C": 2.17}, "bond_order": 0.94, "relaxed_force_constant_N_per_m": 196, "ligand's_intrinsic_charge_e": -0.21}], "angles_degrees": {"C–Sb–C": [96], "C–Sb–H": [94]}, "centre's_charge_e": {"intrinsic": 0.54, "Bader": 1.0}, "dipole_moment_D": 1.01, "highest_filled_level_eV": -6.49, "orbital_gap_eV": 6.16, "zero_point_energy_kJ_per_mol": 360.6, "entropy_at_298_K_J_per_mol_K": 382, "strongest_harmonic_infrared_bands_[cm⁻¹,km/mol]": [[697, 27], [1924, 195], [3035, 77], [3101, 64], [3129, 44]], "atoms_Å": "Sb 0.000 0.000 0.000; H 1.377 0.172 -1.010; C -0.516 -2.669 1.435; C 0.642 -1.906 0.816; H -0.183 -3.613 1.875; H -1.281 -2.911 0.693; H -1.001 -2.094 2.227; H 1.118 -2.478 0.019; H 1.408 -1.682 1.560; C -0.599 -1.957 -2.383; C -1.227 -0.830 -1.587; H -0.369 -2.818 -1.753; H -1.269 -2.306 -3.175; H 0.333 -1.639 -2.854; H -2.158 -1.148 -1.113; H -1.481 0.015 -2.231"}}, {"species": "C2H4", "name": "ethylene", "formula": "C2H4", "smiles": "C=C", "spin": "singlet"}], "run_times": ["search over shapes, conformers and spins, with the learned potential OrbMol-v2, 3 runs (6 to 22 atoms): 14 to 162 s each on 4 vCPUs (AMD EPYC).", "PBE0-D3(BJ) relaxations and vibrations, in the DFT code, 2 runs (16 to 22 atoms): 156 to 186 s each on 8 vCPUs (AMD EPYC).", "single points in four functionals, with PBE0's charges and bond orders, in the DFT code, 2 runs (16 to 22 atoms): 49 to 86 s each on 8 vCPUs (AMD EPYC).", "PBE0-D3(BJ) relaxations and vibrations, in the DFT code (6 atoms): 10 s on 4 vCPUs (AMD EPYC).", "single points in four functionals, with PBE0's charges and bond orders, in the DFT code (6 atoms): 17 s on 4 vCPUs (AMD EPYC).", "PBE0 single points without and with spin–orbit coupling, in the DFT code (22 atoms): 10 s on 8 vCPUs (AMD EPYC).", "CCSD(T) in a triple-zeta basis, and MP2 in a quadruple-zeta one, in the DFT code (22 atoms): 210 s on 32 vCPUs (AMD EPYC).", "PBE0 single points without and with spin–orbit coupling, in the DFT code, 2 runs (6 to 16 atoms): 3 to 7 s each on 4 vCPUs (AMD EPYC).", "CCSD(T) in a triple-zeta basis, and MP2 in a quadruple-zeta one, in the DFT code (16 atoms): 58 s on 16 vCPUs (AMD EPYC).", "CCSD(T) in a triple-zeta basis, and MP2 in a quadruple-zeta one, in the DFT code (6 atoms): 5 s on 4 vCPUs (AMD EPYC).", "search for the saddle point, with the learned potential OrbMol-v2 (22 atoms): 708 s on 4 vCPUs (AMD EPYC)."]}